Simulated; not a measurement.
{"formula": "CeNdO2Cl2", "space_group": "P4mm", "property": "effective masses", "method": {"name": "r²SCAN+U without spin–orbit coupling or phonons, as the bare bands' conductivity masses, averaged over each edge's carriers at 300 K", "program": "Our DFT code and BoltzTraP2 26.3.1"}, "notes": ["A carrier's mass is the harmonic mean over directions.", "The distance to the next band is the least at one k-point, among the states within 0.1 eV of the edge.", "The masses are averaged over magnetic domains.", "A density-of-states mass is that of one band with both spins which would hold as many carriers.", "Real 4f levels, which are left out, can lie within the gap, and then take the place of a band edge.", "The moments are held in their order, which a real crystal may have lost at 300 K. Another order, even of nearly the same energy, can halve or double a heavy mass.", "Values are capped at 50 mₑ. A heavier mass is only rough, and the interpolation's noise can make it far too light.", "These masses can depend strongly on the U, and with the same U two codes differed by a quarter in one of our tests. Real carriers in such a crystal may hop as small polarons, which are left out.", "The remaining notes are on the crystal's structure and ground state.", "Nd is calculated as trivalent, with its 4f electrons held in the core, so their moment and levels are left out. Its PAW file is pslibrary's, regenerated with an added f projector that was set by agreement with VASP.", "In our tests on UO₂, CeO₂ and CeF₃, the gap in r²SCAN+U was about 1 to 3 eV too narrow (against the measured gaps in Chen and Kaltsoyannis, J. Phys. Chem. C 126, 11426, 2022; Lukens et al., Chemical Science, 2023; and Itoh et al., Journal of Luminescence, 2009).", "r²SCAN+U can choose the wrong magnetic order, or give one to a crystal that really has none."], "caution": "Some of these results are doubtful; see the notes after them.", "structure": {"cell": {"a": 4.066, "c": 6.847}, "sites": [["Ce", "1a", 0, 0, 0], ["Nd", "1b", 0.5, 0.5, 0.3476], ["O", "2c", 0.5, 0, 0.1733], ["Cl", "1a", 0, 0, 0.5387], ["Cl", "1b", 0.5, 0.5, 0.7987]], "relaxed_in": "r²SCAN+U (U = 1 eV on Ce)", "starting_structure": "a calculated one from the Open Quantum Materials Database"}, "values": {"electron_mass_mₑ": 2.0, "electron_masses_by_direction_mₑ": {"in the ab plane": 1.5, "along c": 5.1}, "electron_density_of_states_mass_mₑ": 1.2, "effective_density_of_conduction_states_at_300_K_per_cm3": 3.4e+19, "conduction_bottom_at": "Γ", "distance_to_the_next_conduction_band_of_its_spin_eV": 0.37, "distance_to_the_conduction_bottom_of_the_other_spin_eV": 0.48, "hole_mass_mₑ": 27, "hole_masses_by_direction_mₑ": {"in the ab plane": 19, "along c": "over 50"}, "hole_density_of_states_mass_mₑ": 11, "effective_density_of_valence_states_at_300_K_per_cm3": 9.1e+20, "valence_top_at": "Z", "distance_to_the_next_valence_band_of_its_spin_eV": 2.81, "distance_to_the_valence_top_of_the_other_spin_eV": 2.81}, "ground_state": {"method": "r²SCAN+U", "program": "our DFT code", "energy_above_hull_meV_per_atom": 0, "magnetic_order_without_the_4f_moments_of_Nd": "ferromagnetic", "kind_of_order_is_decided_in_this_method": false}, "notes_on_the_results": {"notes": ["Holes, whose edge lies at Z: 19.3 mₑ in the ab plane and 180 along c, with a harmonic mean of 27.5. Their density-of-states mass, that of one band with both spins which would hold as many carriers as all their valleys do, is 11.0 mₑ. At the edge's own wavevector, the next band of its spin lies 3.00 eV lower. Among the states within 0.1 eV of the edge, that vertical distance falls to about 2.81 eV. The other spin's edge lies about 2.81 eV lower.", "The gap of these bands, 1.46 eV, is well under HSE06's, 3.44, so their edges may be other states than the real ones, or have other shapes.", "The conduction band may be cerium's 4f, which r²SCAN misplaces.", "The remaining notes are on the crystal's structure and ground state.", "The magnetic order is undecided, since the lowest states are too close to rank with confidence.", "The gap depends on the order: in r²SCAN+U and on the same k-points, another state, with opposed spins and no net moment, has a gap that is 0.18 eV wider."], "on_the_method": {"known_error": "We have no test on magnets or on bands as narrow as its holes', whose masses depend strongly on the functional and the U, and whose real carriers often hop as small polarons."}}, "run_times": {"this_property": ["Our DFT code, r²SCAN+U single point with band energies, 3 runs (6 atoms, 336 k-points, spin-polarised): from 2.3 min (bands at 104 k-points) to 2.4 min (bands at 55 k-points) on 4 vCPUs (Intel Xeon), summing to 7.1 min.", "Our DFT code, r²SCAN+U single point with band energies, 2 runs (6 atoms, 336 k-points, bands at 320 k-points, spin-polarised): 36 to 45 s each on 16 vCPUs (Intel Xeon).", "BoltzTraP2, band interpolation and Boltzmann transport (6 atoms, 5 bands, 223 irreducible k-points): 7 s on 4 vCPUs (AMD EPYC).", "Together these used 50 vCPU-minutes."]}}